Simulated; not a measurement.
{"film": "densified amorphous SiO₂", "guest": "Mn", "charge": "0", "method": "Plane-wave PAW DFT in our DFT code, at Γ, in fixed periodic cells with one added atom of the guest. Many starts were proposed by a learned potential, and r²SCAN found every structure here, with a cutoff of 330 eV, coarse grids and a held total spin. Energies are single points at those structures, with a free spin and the program's search for lower electronic states, in r²SCAN, r²SCAN+rVV10 and PBEsol at 570 eV, and in HSE06 and DD-PBE0 at 510 eV. (The cutoffs are smooth, and the program's warnings quote their upper ends, 10% higher.) Another method may prefer another site, spin or path than r²SCAN's. DD-PBE0 is PBE0 with 1/ε∞ of exact exchange, here 0.43. A full shell with a wide gap was tested for a magnetic state only in r²SCAN. There is no spin–orbit coupling, and no thermal or zero-point term. A cell's highest filled and lowest empty Kohn–Sham levels are given where they lie at the guest, shifted for its images, which can put them outside the gap.", "cells": "The film is modelled by 5 periodic cells, with no surface, which were chosen from 12 for a low energy and a wide gap. Each was built from chosen groups, with no dangling bond, by Wooten, Winer and Weaire's bond switching on our own rough springs, at a chosen 2.7 g/cm³, so its chemistry is assumed, and a deposited film has more defects. The learned potential PET-MAD-S 1.6 then relaxed each, with or without a brief anneal, and kept whichever of 40 or more local disturbances lowered it, and r²SCAN+rVV10 relaxed it to zero stress. This record uses 2 of them.", "check_against_measurements": "This film and charge haven't been checked. In the method's main check, which it missed, singly charged ions' barriers in SiO₂ and As₂Se₃ were about a quarter too low. Six looser comparisons were from 56% too low to 31% too high, and four disputed or doubtful measurements were missed by factors of 2 to 9.", "known_errors": "Cells' barriers scatter by a median 21% of their mean. A missed chain leaves a barrier too high, and a missed site too low. Searched twice as hard from another seed, 11 barriers under 2.8 eV moved by a mean of 7% (37% at worst). Higher ones are usually too high: 11 moved by a mean of 12% (39% at worst), mostly downwards. The RPA, at r²SCAN's structures, differed from 113 full shells' barriers by a mean of 4%, and VASP's r²SCAN from 14 barriers by 1%. In cells four times as large, 9 barriers at charge +1 moved by a mean of 1.4%, and 3 other saddles weren't found again. Real films have rarer and deeper traps, and other defects, than a few small cells do.", "film_alone": {"atoms_in_a_cell": {"Si": 40, "O": 80}, "density_g_per_cm3": 2.57, "r²SCAN_permittivity_at_Γ_as_a_median_of_three_cells": {"static": 4.32, "optical": 2.33}, "gap_at_Γ_eV": {"r²SCAN": 6.37, "r²SCAN+rVV10": 6.26, "PBEsol": 5.62, "HSE06": 7.54, "DD-PBE0": 10.23}}, "definitions": "A cell's barrier is the highest top on the lowest chain of hops found that takes the guest from its lowest site to a site at least 10 Å away, and counts from the lowest site. The search, in r²SCAN, pulled the guest from the low sites in many directions, ran elastic bands between some of them, converged the saddles that mattered, and relaxed to both sides of each. The other methods were run only at the first site and r²SCAN's one or two highest tops, so they can miss their own highest. It's that atom's own barrier, with no field and no other defect. The charge is the whole cell's, and the barrier has no correction for its images. The film's strain energy is that of its atoms as they stand, with the guest taken away, over the untouched film. Its lasting change compares the last site with the first, each emptied and relaxed. Two of the film's atoms count as bonded up to 0.33 Å over their covalent radii's sum, unless both are Si, Ge, B or P and they share two or more N, O or C neighbours. A bond is listed as broken or made only if their distance also changes by over 0.5 Å, and a metal's contacts with metals, Si or Ge aren't listed.", "this_charge's_mean_energy_over_the_stablest_at_mid-gap_eV": {"r²SCAN": 0.34, "HSE06": 0.9}, "mean_barrier_eV": {"r²SCAN": 2.65, "r²SCAN+rVV10": 2.59, "PBEsol": 2.43, "HSE06": 2.84, "DD-PBE0": 3.03}, "methods_spread_percent_of_r²SCAN's": 23, "methods_agree_on_the_cells'_order": false, "rates": {"about": "log₁₀ of the rate a second of such a move, from each method's mean barrier, with an assumed prefactor of 10¹³ a second, no field, and the film and the charge unchanged. An error of 0.2 eV is 1.5 powers of ten at 400 °C.", "100 °C": {"r²SCAN": -22.8, "r²SCAN+rVV10": -22.0, "PBEsol": -19.8, "HSE06": -25.4, "DD-PBE0": -27.9, "r²SCAN's_slowest_and_fastest_cells": [-23.5, -21.9]}, "400 °C": {"r²SCAN": -6.8, "r²SCAN+rVV10": -6.4, "PBEsol": -5.2, "HSE06": -8.3, "DD-PBE0": -9.7, "r²SCAN's_slowest_and_fastest_cells": [-7.3, -6.4]}}, "by_cell": {"cell 1": {"search": "4 paths that a learned potential proposed, 527 pulls (48 of them drawing together atoms of the film that had lost a bond) and 41 bands met 124 sites and 39 converged saddles, in 16,742 force calls, of which the last 3,911 gained little or nothing.", "barrier_eV": {"r²SCAN": 2.58, "r²SCAN+rVV10": 2.53, "PBEsol": 2.26, "HSE06": 2.81, "DD-PBE0": 3.14}, "r²SCAN": {"lowest_site": {"film's_bonds_changed": {"broken": {"Si–O": 1}}, "neighbours_Å": "O 1.91, O 2.17, Si 2.45, O 2.46", "guest's_Bader_charge_e": 1.21, "cell's_moment_μB": 5.0, "guest's_Hirshfeld_moment_μB": 4.57, "highest_filled_level": {"over_the_film's_valence_edge_eV": 3.04, "share_on_the_guest": 0.46}, "lowest_empty_level": {"over_the_film's_valence_edge_eV": 5.69, "share_on_the_guest": 0.81}, "film's_strain_energy_eV": 5.74, "atoms_within_3.6_Å_of_the_guest_xyz": "O -0.31 0.59 -1.79; O -2.00 0.64 0.55; Si 2.25 -0.86 0.41; O 1.11 1.95 1.01; O -1.11 -0.44 2.64; Si 0.86 0.20 -2.78; O -0.92 2.97 -0.20; Si -2.51 -0.18 1.89; Si -2.30 2.22 0.11; O 1.36 -1.35 -2.59; O 2.83 0.06 1.70; Si 0.61 3.27 0.17; O -1.14 -3.17 0.56; O 2.34 -2.43 0.87; Si 2.48 1.62 1.89; O 2.11 1.23 -2.63"}, "highest_top": {"distance_from_the_lowest_site_Å": 1.1, "film's_bonds_changed_since_then": {"made": {"Si–O": 1}}, "neighbours_Å": "O 2.04, O 2.21", "guest's_Bader_charge_e": 0.56, "cell's_moment_μB": 5.0, "guest's_Hirshfeld_moment_μB": 4.58, "highest_filled_level": {"over_the_film's_valence_edge_eV": 5.05, "share_on_the_guest": 0.43}, "film's_strain_energy_eV": 0.6, "atoms_within_3.6_Å_of_the_guest_xyz": "O 1.84 0.69 -0.54; O -1.34 1.36 1.12; O -0.45 -2.57 1.06; O 0.46 -2.47 -1.42; Si 2.91 -0.08 0.56; Si 1.98 0.73 -2.21; Si -1.86 0.53 2.45; Si -2.04 -2.20 1.10; O -2.43 -0.91 2.00; O -2.52 -2.07 -0.43; Si -1.66 2.89 0.60; O 2.82 -1.64 0.97; Si 0.33 -3.43 -0.09; O 0.77 1.06 -3.22; O -0.62 0.33 3.45; O 2.34 -0.82 -2.54; O -0.30 3.58 0.09"}, "hops": [{"top_eV": 2.58, "neighbours_at_the_top_Å": "O 2.04, O 2.21", "next_site_eV": 0.4, "neighbours_there_Å": "O 1.88, O 2.14, Si 2.41", "guest_moves_Å": 1.2, "film's_largest_move_Å": 2.5}, {"top_eV": 2.54, "neighbours_at_the_top_Å": "O 2.29, O 2.32, O 2.46, O 2.47, O 2.58, Si 2.76", "next_site_eV": 2.3, "neighbours_there_Å": "O 2.32, O 2.37, Si 2.47, O 2.52, O 2.55, O 2.57", "guest_moves_Å": 3.5, "film's_largest_move_Å": 1.1, "lesser_sites_passed": 1}, {"top_eV": 2.48, "neighbours_at_the_top_Å": "O 2.34, O 2.42, Si 2.46, O 2.57", "next_site_eV": 1.39, "neighbours_there_Å": "O 1.90, O 2.29, Si 2.45, O 2.54, O 2.58", "guest_moves_Å": 3.8, "film's_largest_move_Å": 1.1, "lesser_sites_passed": 1}, {"top_eV": 2.09, "neighbours_at_the_top_Å": "O 2.19, O 2.24, O 2.25, Si 2.41", "next_site_eV": 1.43, "neighbours_there_Å": "O 2.06, O 2.20, O 2.39, Si 2.42", "guest_moves_Å": 1.6, "film's_largest_move_Å": 1.1}, {"top_eV": 1.96, "neighbours_at_the_top_Å": "O 2.04, O 2.06, O 2.15, O 2.29, Si 2.37, O 2.38", "next_site_eV": 1.45, "neighbours_there_Å": "O 1.89, O 1.97, O 2.21, O 2.21, O 2.35", "guest_moves_Å": 2.1, "film's_largest_move_Å": 1.7, "lesser_sites_passed": 3}, {"top_eV": 2.03, "neighbours_at_the_top_Å": "O 1.85, O 2.01, O 2.21, O 2.36", "next_site_eV": 1.92, "neighbours_there_Å": "O 1.88, O 2.06, O 2.20, O 2.25, O 2.50", "guest_moves_Å": 2.1, "film's_largest_move_Å": 0.3}], "film's_bonds_changed_at_the_end": {"broken": {"Si–O": 1}, "made": {"Si–O": 1}}, "lasting_change_in_the_film_eV": 0.0}}, "cell 2": {"search": "10 paths that a learned potential proposed, 462 pulls (50 of them drawing together atoms of the film that had lost a bond) and 13 bands met 152 sites and 60 converged saddles, in 15,671 force calls, of which the last 3,782 gained little or nothing.", "barrier_eV": {"r²SCAN+rVV10": 2.66, "PBEsol": 2.6, "HSE06": 2.88, "DD-PBE0": 2.91}, "r²SCAN": {"lowest_site": {"film's_bonds_changed": {"broken": {"Si–O": 3}, "made": {"Si–O": 3}}, "neighbours_Å": "O 1.88, O 2.08, O 2.23, O 2.24", "guest's_Bader_charge_e": 1.52, "cell's_moment_μB": 5.0, "guest's_Hirshfeld_moment_μB": 4.61, "highest_filled_level": {"over_the_film's_valence_edge_eV": 2.18, "share_on_the_guest": 0.01}, "lowest_empty_level": {"over_the_film's_valence_edge_eV": 5.62, "share_on_the_guest": 0.81}, "film's_strain_energy_eV": 7.66}, "highest_top": {"distance_from_the_lowest_site_Å": 5.7, "film's_bonds_changed_since_then": {"broken": {"Si–O": 1}}, "neighbours_Å": "O 1.95, O 2.14, O 2.30, O 2.53", "guest's_Bader_charge_e": 1.44, "cell's_moment_μB": 5.0, "guest's_Hirshfeld_moment_μB": 4.59, "lowest_empty_level": {"over_the_film's_valence_edge_eV": 4.95, "share_on_the_guest": 0.87}, "film's_strain_energy_eV": 6.99, "atoms_within_3.6_Å_of_the_guest_xyz": "O -0.61 -1.78 -0.51; O 1.44 -0.12 -1.57; O 1.29 0.05 1.91; O -1.17 -0.10 -2.24; O 0.85 2.39 1.10; Si -1.79 -1.52 -1.55; Si 0.50 1.45 2.39; Si 0.35 -0.14 -2.85; O -1.06 1.12 2.54; O -2.99 1.05 0.13; O 2.97 1.41 -0.11; Si 3.02 0.34 -1.31; O -0.09 -2.95 1.79; O -3.17 -1.37 -0.68; O -2.86 -0.74 1.95; O 2.41 -2.22 1.48"}, "hops": [{"top_eV": 2.66, "neighbours_at_the_top_Å": "O 1.88, O 2.17, O 2.18, O 2.35, O 2.58", "next_site_eV": 2.18, "neighbours_there_Å": "O 1.88, O 2.15, O 2.24, O 2.29", "guest_moves_Å": 5.0, "film's_largest_move_Å": 1.5, "lesser_sites_passed": 2}, {"neighbours_at_the_top_Å": "O 1.95, O 2.14, O 2.30, O 2.53", "next_site_eV": 1.88, "neighbours_there_Å": "O 2.07, O 2.30, O 2.41, O 2.44, Si 2.61", "guest_moves_Å": 2.6, "film's_largest_move_Å": 1.5}, {"top_eV": 2.15, "neighbours_at_the_top_Å": "O 2.23, O 2.31, O 2.36, Si 2.56, O 2.59", "next_site_eV": 1.64, "neighbours_there_Å": "O 2.11, O 2.25, O 2.35, Si 2.40", "guest_moves_Å": 1.6, "film's_largest_move_Å": 1.7, "lesser_sites_passed": 2}, {"top_eV": 2.55, "neighbours_at_the_top_Å": "O 2.18, O 2.31, O 2.35, Si 2.46, O 2.48", "next_site_eV": 2.33, "neighbours_there_Å": "O 2.24, O 2.24, O 2.28, Si 2.46, O 2.52", "guest_moves_Å": 3.5, "film's_largest_move_Å": 1.0, "lesser_sites_passed": 2}], "film's_bonds_changed_at_the_end": {"broken": {"Si–O": 1}}, "lasting_change_in_the_film_eV": 0.36}}}, "doubts": ["Some of these results are doubtful; see the notes after them."], "notes_on_the_results": {"doubts": ["At the highest top in cell 2, in r²SCAN, r²SCAN+rVV10, PBEsol and HSE06, an electron lies in the film, away from the guest."]}, "run_times": ["further relaxations at one charge, in r²SCAN at the searches' cutoff, in our DFT code, 2 runs (121 atoms): 119 to 130 s each on one H100.", "a stretch of the search for hops, in r²SCAN at the searches' cutoff, in our DFT code, 4 runs (121 atoms): 612 to 3,051 s each on one H100.", "searches for saddles and their ends with a learned potential, and not DFT, 4 runs (121 atoms): 418 to 687 s each on one shared H100.", "saddles from proposed paths, in r²SCAN at the searches' cutoff, in our DFT code, 2 runs (121 atoms): 110 to 413 s each on one H100.", "bands that could complete a lower chain, in r²SCAN at the searches' cutoff, in our DFT code (121 atoms): 36 s on one H100.", "single points in r²SCAN, with the search for lower states, in our DFT code, 7 runs (120 to 121 atoms): 170 to 825 s each on 8 vCPUs (AMD EPYC 9755).", "single points in r²SCAN, then r²SCAN+rVV10, then PBEsol, with the search for lower states, in our DFT code, 6 runs (121 atoms): 238 to 340 s each on 8 vCPUs (AMD EPYC 9755).", "single points in HSE06, then DD-PBE0, with the search for lower states, in our DFT code, 6 runs (121 atoms): 27 to 36 s each on one H100.", "relaxations of the film with the guest taken out, in r²SCAN at the searches' cutoff, in our DFT code, 2 runs (120 atoms): 212 to 279 s each on 4 vCPUs (AMD EPYC 9755)."]}